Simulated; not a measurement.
{"molecule": "Sn(NHMe)4", "what": "The cross section and rate for the ionisation of tetrakis(methylamido)tin by electrons, with its polarisability, in the gas", "formula": "C4H16N4Sn", "ligands": {"NHMe": "methylamido"}, "about": "Each species is calculated as one molecule in vacuum, in its lowest form found. Molecules are chosen to fill series, and some have never been made.", "series": ["The ions of M(NHMe)4, in the gas", "The ions of SnX4, in the gas", "The ions of SnH₄₋ₙ(NHMe)ₙ, in the gas", "The ions of SnMe₄₋ₙ(NHMe)ₙ, in the gas", "The ions of SnCl₄₋ₙ(NHMe)ₙ, in the gas"], "method": {"structure": "The lowest form found of the neutral, a singlet, from starts that the learned potential OrbMol-v2 proposed. It was relaxed in ωB97X-D3(BJ), in PySCF.", "cross_section": "The binary-encounter-Bethe (BEB) model of Kim and Rudd (Phys. Rev. A 50, 3954), a formula with no fitted constant, on the binding and kinetic energies of Hartree–Fock orbitals from PySCF 2.15.1. Those are in def2-TZVP. The level with the largest share (98%) of the orbital that ωB97X-D3(BJ)'s ion lacks is moved to ωB97M-V's vertical ionisation energy, as is any that lies above that, and the others keep Hartree–Fock's energies, which are often too deep. The rates depend strongly on those levels, so they're rougher than the peak. It's the total over all the ions that a collision gives, but leaves out excitation followed by autoionisation. Orbitals of like energies are listed together. Atoms beyond Ne have that basis uncontracted, and SBKJC core potentials, after Huo and Kim (Chem. Phys. Lett. 319, 576). Ionisation from those cores is left out.", "on_G₀W₀'s_levels": "The same sum, on ωB97X-D3(BJ)'s orbitals in that basis, with their binding energies from PySCF's G₀W₀ (density-fitted, by analytic continuation), and with no level moved. Each estimates a band of the photoelectron spectrum, without spin–orbit coupling, though beyond about 20 eV a real band often breaks up into satellites. Levels that DFT puts deeper than 40 eV only keep DFT's energies, and are marked so. A level's make-up is Löwdin's, in the free atoms' orbitals.", "dipole_and_polarisability": "ωB97M-V without its VV10 term, in PySCF, with all electrons in x2c-TZVPPall and diffuse functions. The polarisability is the electronic part alone, from the dipole in small static fields."}, "checks_against_measurements": ["On 13 measured peak cross sections of main-group molecules (etchants, CO2 and halides of Si, Ga, Ge and Sn), BEB on Hartree–Fock's levels is off by a mean of 1.54 Å² (20.6%), and it misses the limits that were set beforehand (20% in values, 50% in their differences, and 85% of those with the right sign). Its mean signed error is -9.8%, and its largest is 3.71 Å². Its differences between related molecules are 38% off, and 10 of the 11 that are clearly not zero have the right sign. On those 13, BEB on G₀W₀'s levels is off by 22.7%, and misses the limits too. On 7 more (alcohols, oxides of nitrogen and C2H2), which are too few to judge, the two are off by 12.5% and 20.6%, or 16.1% and 19.5% with a rough value for SiMe4.", "The rates, and the cross sections away from the peak, aren't checked.", "On 240 measured photoelectron bands up to 20 eV, of 50 small closed-shell molecules with no metal (matched in order), G₀W₀ is off by a mean of 0.24 eV (1.6%) and at most 1.0 eV, which passes the limit of 3% that was set beforehand. On 58 measured first bands of closed shells, many with heavy atoms, G₀W₀ is off by a mean of 0.15 eV (1.3%) and at most 0.5 eV, which passes the limit of 3% that was set beforehand. Radicals' aren't checked.", "On 16 measured polarisabilities (of hydrides, halides, three metallocenes and OsO4), ωB97M-V is off by a mean of 0.31 Å³ (3.6%), which passes the limit of 6% that was set beforehand, as do its trends. It had no case like this one, so this counts as unchecked."], "vertical_ionisation_energy_eV": {"ωB97M-V": 8.26, "PBE0-D3(BJ)": 7.71, "r²SCAN-D4": 7.3, "B2GP-PLYP-D3(BJ)": 8.09}, "Hartree–Fock_orbitals_[binding_eV,kinetic_eV,electrons]": [[9.5, 41.9, 4, "moved to the ionisation energy"], [10.0, 41.1, 2], [10.7, 37.1, 2], [12.0, 38.9, 2], [12.8, 35.1, 4], [14.1, 28.8, 2], [14.6, 33.8, 2], [14.9, 36.3, 2], [15.1, 32.7, 2], [15.6, 27.0, 2], [15.6, 29.0, 4], [15.9, 27.0, 2], [16.4, 32.3, 2], [16.7, 33.5, 4], [17.6, 29.1, 2], [18.6, 26.2, 2], [23.8, 38.1, 6], [24.2, 36.0, 2], [30.8, 47.2, 6], [31.4, 44.6, 2], [305.9, 436.0, 8], [422.5, 601.9, 8]], "BEB_cross_section_Å²": {"10 eV": 0.619, "12 eV": 1.66, "15 eV": 3.77, "20 eV": 8.89, "30 eV": 16.6, "50 eV": 23.2, "70 eV": 24.6, "100 eV": 24.0, "200 eV": 19.0, "500 eV": 11.1, "1000 eV": 6.75}, "its_peak": {"eV": 74, "Å²": 24.6}, "BEB_rate_coefficient_for_Maxwellian_electrons_m³_per_s": {"kT = 2 eV": {"value": 8.9e-16, "with_the_methods'_highest_and_lowest_ionisation_energies": [8.9e-16, 1.5e-15]}, "kT = 3 eV": {"value": 5.9e-15, "with_the_methods'_highest_and_lowest_ionisation_energies": [5.9e-15, 8.1e-15]}, "kT = 5 eV": {"value": 3.4e-14, "with_the_methods'_highest_and_lowest_ionisation_energies": [3.4e-14, 4.1e-14]}, "kT = 10 eV": {"value": 1.7e-13, "with_the_methods'_highest_and_lowest_ionisation_energies": [1.7e-13, 1.9e-13]}}, "on_G₀W₀'s_levels": {"G₀W₀_levels_[binding_eV,kinetic_eV,electrons,make-up]": [[8.5, 43.1, 4, "85% N 2p"], [8.9, 42.3, 2, "80% N 2p"], [9.7, 38.1, 2, "68% N 2p"], [11.2, 39.5, 2, "53% N 2p, 20% H 1s"], [12.0, 35.9, 4, "40% N 2p, 26% H 1s"], [13.3, 29.2, 2, "43% C 2p, 38% H 1s"], [13.7, 34.2, 2, "46% C 2p, 27% H 1s"], [13.9, 37.2, 2, "37% N 2p, 37% C 2p"], [14.1, 32.0, 2, "43% C 2p, 29% N 2p"], [14.6, 28.7, 6, "50% C 2p, 28% H 1s"], [14.8, 27.6, 2, "48% C 2p, 24% H 1s"], [15.2, 34.0, 2, "36% C 2p, 36% N 2p"], [15.5, 34.5, 4, "40% N 2p, 33% C 2p"], [16.3, 29.6, 2, "42% N 2p, 28% C 2p"], [17.2, 26.4, 2, "52% N 2p"], [21.2, 39.4, 6, "35% H 1s, 30% C 2s"], [21.6, 36.6, 2, "33% C 2s, 32% H 1s"], [26.6, 47.2, 8, "49% N 2s"], [279.9, 435.6, 8, "99% C 1s", "DFT's"], [391.3, 601.4, 8, "100% N 1s", "DFT's"]], "BEB_cross_section_Å²": {"10 eV": 0.668, "12 eV": 1.95, "15 eV": 4.64, "20 eV": 10.7, "30 eV": 19.2, "50 eV": 26.1, "70 eV": 27.4, "100 eV": 26.5, "200 eV": 20.9, "500 eV": 12.1, "1000 eV": 7.33}, "its_peak": {"eV": 72, "Å²": 27.4}, "BEB_rate_coefficient_for_Maxwellian_electrons_m³_per_s": {"kT = 2 eV": 1e-15, "kT = 3 eV": 7e-15, "kT = 5 eV": 4.1e-14, "kT = 10 eV": 2e-13}, "agreement": "Its first level, at 8.50 eV, is 3% above ωB97M-V's vertical ionisation energy. Its peak is 11% above that on Hartree–Fock's levels, and its rate at kT = 3 eV is 18% above theirs."}, "in_ωB97M-V": {"dipole_moment_D": 0.01, "mean_polarisability_Å³": 18.4}, "atoms_in_ωB97X-D3(BJ)_Å": "Sn 0.000 0.000 0.000; C 0.792 -1.605 -2.421; N 0.577 -1.657 -0.979; H 0.734 -2.615 -2.865; H -0.002 -1.001 -2.888; H 1.761 -1.162 -2.721; H 1.282 -2.203 -0.503; C 2.437 1.588 0.778; N 1.144 1.648 0.107; H 3.245 1.137 0.169; H 2.345 0.985 1.695; H 2.770 2.595 1.084; H 1.175 2.195 -0.743; C -0.534 0.324 2.946; N -0.118 -0.614 1.909; H -0.063 1.303 2.764; H -0.202 -0.016 3.942; H -1.628 0.490 2.995; H -0.524 -1.531 2.032; C -2.698 -0.306 -1.299; N -1.604 0.623 -1.037; H -3.307 0.033 -2.156; H -3.382 -0.457 -0.440; H -2.285 -1.292 -1.565; H -1.933 1.546 -0.790", "run_times": ["ωB97X-D3(BJ) relaxations of a neutral species, with its vibrations, and its single points in four functionals and with spin–orbit coupling, and its ions at that structure, its Hartree–Fock orbitals and its dipole in small fields, in PySCF (25 atoms): 1,146 s on 16 vCPUs (AMD EPYC).", "ωB97X-D3(BJ) single points of a neutral and its cation, with the neutral's Hartree–Fock orbitals and G0W0 levels, in PySCF (25 atoms): 158 s on 16 vCPUs (Intel Xeon)."]}